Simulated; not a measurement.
{"formula": "BiGeF5", "space_group": "P1", "property": "surface energy and band edges", "of": {"face": "(1 0 0)", "terminations": ["F, with Bi at 0.84 Å beneath it as cut", "Ge, with 3 F at 0.36 Å beneath it as cut"]}, "method": {"name": "r²SCAN on a slab", "program": "dft"}, "notes": ["The cut breaks 6.2 Bi–F (2.26 to 2.45 Å) bonds per nm², for the two new faces together.", "The slab's two sides differ, so its energy and stress are their means, and any pair of numbers is in the order of the terminations.", "The slab is bare and stoichiometric. A learned potential (PET-OMat) chose its cut.", "The values leave out spin–orbit coupling.", "The remaining notes are on the crystal's structure and ground state.", "Without spin–orbit coupling, the gap in r²SCAN of a compound of Pb, Bi or Po can be far wider than the real one, as it is in PbTe and Bi₂Te₃.", "With spin–orbit coupling a gap in r²SCAN is usually too narrow, so it needn't be nearer the real one than the gap without."], "caution": "Some of these results are doubtful; see the notes after them.", "values": {"mean_surface_energy_J_per_m2": null, "ionisation_energy_eV": null, "electron_affinity_eV": null}, "structure": {"cell": {"a": 4.938, "b": 6.8, "c": 7.163, "alpha": 97.31, "beta": 107.9, "gamma": 93.8}, "sites": [["Bi", "1a", 0, 0, 0], ["Bi", "1a", 0.4874, 0.4942, 0.0231], ["Ge", "1a", 0.1819, 0.736, 0.4634], ["Ge", "1a", 0.7424, 0.2378, 0.561], ["F", "1a", 0.0941, 0.2777, 0.7887], ["F", "1a", 0.1046, 0.9684, 0.3376], ["F", "1a", 0.0682, 0.8384, 0.6738], ["F", "1a", 0.1177, 0.6597, 0.0518], ["F", "1a", 0.3078, 0.3032, 0.1862], ["F", "1a", 0.5937, 0.4268, 0.6988], ["F", "1a", 0.6308, 0.0429, 0.6954], ["F", "1a", 0.6102, 0.8367, 0.9966], ["F", "1a", 0.7506, 0.2293, 0.0717], ["F", "1a", 0.7841, 0.6256, 0.3326]], "relaxed_in": "r²SCAN", "starting_structure": "a calculated one from the Alexandria database", "slab": {"atoms": 70, "thickness_A": 23.4, "surface_cell": {"a": 6.8, "b": 7.16, "gamma": 97.3}}}, "ground_state": {"method": "r²SCAN", "program": "dft", "energy_above_hull_meV_per_atom": 47, "magnetic_order": "none"}, "notes_on_the_results": {"notes": ["As cut, the slab has an electric field inside, from a polar cut or from charge that passes between its sides, and it wasn't relaxed. Another termination of this face needn't have one. Such a field tilts a slab's levels, and makes its energy depend on its thickness. So its figures are unreliable, and none is given as a value.", "The remaining notes are on the crystal's structure and ground state.", "The crystal's relaxation moved far from the starting structure."], "on_the_method": {"known_error": "None applies, since it gives no value."}}, "run_times": {"this_property": ["The learned potential PET-OMat, first guess at the structure, which DFT may not use (14 atoms): 7 s on 4 vCPUs (AMD EPYC).", "The learned potential PET-OMat, screening and relaxations of candidate slabs, 6 runs (at most 128 atoms): from 2.4 min (1 face) to 9.9 min (14 faces) on 16 vCPUs, summing to 25 min.", "r²SCAN single point, 28 runs: from 11 s (28 atoms, 45 k-points) to 14 min (168 atoms, 28 k-points, cell with vacuum) on 16 vCPUs, summing to 62 min.", "r²SCAN single point, 6 runs (14 atoms): from 15 s (48 k-points) to 26 s (75 k-points) on 4 vCPUs, summing to 2.0 min.", "r²SCAN single point with band energies, 2 runs (14 atoms, bands at 1 k-point): 10 s (24 k-points) and 13 s (40 k-points) on 4 vCPUs (Intel Xeon).", "HSE06 single point with band energies (14 atoms, 24 k-points, bands at 3 k-points): 15 s on 16 vCPUs (AMD EPYC).", "Together these used 23 vCPU-hours.", "These runs were for 9 cuts of its faces together."]}}